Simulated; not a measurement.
{"property": "adsorption energy beyond DFT", "adsorbate": "H2S", "adsorbate_name": "hydrogen sulfide", "adsorbate_formula": "H2S", "surface": "bare Al(111)", "series": ["Adsorption of the hydrides of Si, P, S and Cl on bare Al(111), changing the element", "Adsorption of H2S on the close-packed faces of bare metals, changing the metal"], "definition": "The energy of the slab with one adsorbate, less those of the relaxed clean slab and the free adsorbate, so that a negative one means binding. It has no zero-point, thermal or spin–orbit term.", "slab": "The slab was cut from the bulk crystal, with 4 atomic layers. The lowest 2 are held at the bulk's places. Its cell has 64 Al, and one adsorbate on one side, which is 0.91 per nm².", "structures": "A value beyond DFT is from single points on r²SCAN+rVV10's lattice and structures, and not at its own minimum. The structure with the adsorbate is the lowest found in which it stays whole, from poses that learned potentials proposed. Its S is near enough to the surface's Al for a long or partial bond.", "methods": {"RPA": "Exact exchange and the RPA's correlation on PBEsol's orbitals, with PAW, cutoffs of 570 eV for the orbitals and 200 eV for the response, and the DFT code's own corrections for that cutoff and for the mesh. It takes the whole slab, without spin, in a cell 22 Å high, with a shifted 2×2 mesh, and the free adsorbate in a box. The slab has Fermi–Dirac smearing of 0.1 eV.", "the functionals": "Plane-wave PAW DFT, with a dipole correction and Gaussian smearing of 0.2 eV, extrapolated to none. r²SCAN+rVV10 relaxed the slabs at a cutoff of 570 eV with a shifted 2×2 mesh, and their energies are single points with a Γ-centred 3×3 mesh. rev-vdW-DF2 and vdW-DF2 each relaxed the lowest structure and its references again, with no search of its own (so a looser form may be lower in it) and with the slab scaled to its own lattice, at 510 eV (570 for vdW-DF2). The free adsorbate is in a box, at Γ with 0.01 eV of smearing. The DFT code's cutoffs are the middle of a smooth edge, and its single points have its search for lower electronic states. The slab's runs have no spin."}, "known_errors": {"beyond DFT": "This sort of face and adsorbate is unchecked against measurements. Against 16 measured energies of NH₃ and small organic molecules on Cu, Ag, Au and Pt, RPA erred by 0.12 eV (18%) on average, and missed our marks for changes between like cases; r²SCAN+rVV10 erred by 0.22 eV (31%) in the same cases. In tests of convergence alone, a finer mesh or a higher response cutoff moved the RPA by 0.01 eV (1%) on average.", "the functionals": "Against 16 measured energies of NH₃ and small organic molecules on Cu, Ag, Au and Pt, r²SCAN+rVV10 failed our check. It missed them by 0.22 eV on average (31% of their mean), always binding too strongly, and changes between like cases by 0.22 eV (42%). The other methods' errors in the energies were 11% in rev-vdW-DF2, 34% in vdW-DF2 and 55% in RPBE (4 cases). Against the RPA on its own structures, on Cu, Ru, Mo and TiN, r²SCAN+rVV10 bound molecules more strongly by 0.42 eV on average (44%, in 38 cases), and atoms and radicals by 0.45 eV (12%, in 17). rev-vdW-DF2 did so by 21% and 13%. In 70 random cases, two searches that were at least as thorough as this one differed by over 0.05 eV in five (by up to 1.2 eV, or about 50%), and in a sixth only one of them found a minimum with the molecule whole. So a lower structure is missed in a few per cent or more. In 25 cases, 1.3 to 2 times the area moved the energy by 0.02 eV on average (1%), and 0.19 at most. On ten metallic faces two more held layers moved CO's and O's energies by 0.06 eV on average (2%), and by 0.13 at most."}, "adsorption_energy_eV": {"RPA": -0.11, "r²SCAN+rVV10": -0.29, "rev-vdW-DF2": -0.3, "vdW-DF2": -0.2}, "agreement": "All the methods agree on the sign.", "structure": {"about": "In Å, from the slab's nearest atom, with z along the outward normal.", "cell_ang": [[11.281, 0.0, 0.0], [-5.641, 9.77, 0.0], [0.0, 0.0, 24.0]], "adsorbate": ["S 0.09 0.06 2.75", "H -0.22 -1.24 2.95", "H -1.18 0.45 2.94"], "nearest_atoms_of_the_slab": ["Al 0.00 0.00 0.00", "Al -2.83 0.00 -0.12", "Al -1.42 -2.45 -0.14", "Al -1.41 2.45 -0.11", "Al 1.42 -2.45 -0.11", "Al 2.83 -0.01 -0.11", "Al 1.41 2.45 -0.13", "Al -4.23 2.44 -0.08", "Al 0.00 -4.89 -0.09", "Al -4.24 -2.44 -0.10"]}, "run_times": ["the RPA on PBEsol's orbitals, in the DFT code, 3 runs (3 to 67 atoms): 19 to 122 s each on one H200."]}